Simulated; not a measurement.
{"formula": "BaMo(PO4)2", "space_group": "P-3", "property": "band gap", "method": {"name": "HSE06, without phonons or spin–orbit coupling", "program": "dft", "known_error": "In our one test on a magnet of a 4d or 5d metal HSE06's gap was about 2 eV wider than the measured one, and in 44 magnetic insulators of 3d metals it missed by 0.7 eV on average."}, "notes": ["The least direct gap is taken within one spin.", "An atomic sphere holds only a third to three quarters of a 4d or 5d ion's spin.", "The remaining notes are on the crystal's structure and ground state.", "The gap in r²SCAN+U may be too narrow, but a U on Mo or W can also open a gap in a crystal that is really a metal.", "r²SCAN+U can choose the wrong magnetic order, or give one to a crystal that really has none."], "caution": "Some of these results are doubtful; see the notes after them.", "values": {"band_gap_eV": 1.94, "gap_type": "indirect", "valence_top_at": "L", "conduction_bottom_at": "Γ", "least_direct_gap_eV": 2.11, "least_direct_gap_at": "M", "sizes_of_the_largest_moments_within_atomic_spheres_μB": {"Mo": 1.15}}, "measured": ["Measured on BaMo(PO4)2 (C2/m): ordered moment 1.42 μB (for Mo, with a calculated covalent form factor, at 1.5 K, by neutron diffraction, on a powder).", "Measured on BaMoP2O8 (monoclinic yavapaiite-type, C2/m): ordered moment 1.42 μB (for Mo, 1.5 K, neutron powder diffraction)."], "structure": {"cell": {"a": 4.908, "c": 7.824}, "sites": [["Ba", "1a", 0, 0, 0], ["Mo", "1b", 0, 0, 0.5], ["P", "2d", "1/3", "2/3", 0.2739], ["O", "2d", "1/3", "2/3", 0.0805], ["O", "6g", 0.0619, 0.3487, 0.339]], "relaxed_in": "r²SCAN+U (U = 2.7 eV on Mo)", "starting_structure": "a calculated one from the Alexandria database"}, "ground_state": {"method": "r²SCAN+U", "program": "dft", "energy_above_hull_meV_per_atom": 6, "band_gap_eV": 1.56, "magnetic_order": "ferromagnetic", "kind_of_order_is_decided_in_this_method": false}, "notes_on_the_results": {"notes": ["Both edges belong to the majority spin.", "HSE06 can hold up moments and open a false gap in a compound of a 4d or 5d metal that is really a metal, as many ruthenates and molybdates are.", "The remaining notes are on the crystal's structure and ground state.", "The crystal lies 6 meV per atom above another structure of this formula, one from the Materials Project in space group P-1.", "The magnetic order is undecided, since the lowest states are too close to rank with confidence."]}, "run_times": {"this_property": ["HSE06 single point with band energies, 2 runs (12 atoms, 48 k-points, bands at 2 k-points, spin-polarised): 23 to 27 s each on 16 vCPUs (AMD EPYC).", "PBEsol+U single point, 2 runs (12 atoms, 18 k-points, spin-polarised): 6 to 7 s each on 4 vCPUs (AMD EPYC).", "PBEsol+U search for the lowest filling of the orbitals (12 atoms, 18 k-points, spin-polarised, light settings): 14 s on 4 vCPUs (AMD EPYC).", "Together these used 15 vCPU-minutes."]}}